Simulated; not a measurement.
{"formula": "AgHg2GaS4", "space_group": "I-42m", "property": "point defect", "of": {"defect": "Sr on Ag's site"}, "method": {"name": "r²SCAN supercell at one k-point, searched from several starting structures in PBEsol, corrected for its size, and set against HSE06's band edges", "program": "VASP 6.6.1, with our DFT code for the band edges and the permittivity, and pydefect 0.10.1 for the correction", "known_error": "Twenty donors' levels were 0.15 eV from measured ones on average, but the seven deeper than 0.1 eV were 0.4 off and the worst 1.4; formation energies were 0.5 eV off for Schottky and Frenkel pairs, nearly all in halides, and a like calculation of neutral oxygen vacancies was 0.8 eV off."}, "notes": ["Only the nearest neighbours are listed, so longer bonds may be left out.", "The remaining notes are on the crystal's structure and ground state.", "r²SCAN puts Cu's and Ag's filled d levels too high, so such a compound's gap is typically 0.6 to 1.1 eV too narrow, and can close."], "caution": "Some of these results are doubtful; see the notes after them.", "values": {"host_band_gap_eV": 1.19, "stable_charges": [1, 0], "transition_levels": [{"charges": "+1/0", "above_valence_band_eV": 1.18, "below_conduction_band_eV": 0.01, "kind": "shallow donor"}], "formation_energy_with_fermi_level_at_valence_band_top_eV": {"+1": -0.04, "0": 1.14}, "formation_energy_with_fermi_level_in_mid_gap_eV": 0.55, "growth_for_these_energies": {"favours_the_defect": "most", "chemical_potentials_from_elements_at_0_K_eV": {"Sr": -4.58, "Ag": 0.0}, "in_equilibrium_with": ["the phases into which the crystal would decompose, in its place", "elemental Ag", "solid AgGaS₂ from the Materials Project", "solid SrGa₂S₄ from the Materials Project"]}}, "structure": {"cell": {"a": 5.841, "c": 11.124}, "sites": [["Ag", "2a", 0, 0, 0], ["Hg", "4d", 0, 0.5, 0.25], ["Ga", "2b", 0, 0, 0.5], ["S", "8i", 0.2304, 0.2304, 0.3856]], "relaxed_in": "r²SCAN", "starting_structure": "a calculated one, made by putting other elements into a structure from the Materials Project or the Crystallography Open Database and relaxing it with the learned potential PET-OMat"}, "ground_state": {"method": "r²SCAN", "program": "our DFT code", "energy_above_hull_meV_per_atom": 18, "magnetic_order": "none"}, "notes_on_the_results": {"notes": ["Charges from +1 to −1 were calculated, in a supercell of 48 atoms whose images lie 10.8 Å apart. There, at one mean-value k-point, away from Γ, VASP relaxed ten defect structures with PBEsol, and then, with r²SCAN, the best at each charge that the defect held. A relaxation stops, often at its first step in the second functional, once it is predicted to gain under 4 meV more in the first or 8 meV in the second, and that gain is counted. One that runs out of steps may have up to 50 meV left. The size correction (after Kumagai and Oba) uses a static permittivity of 13.5 to 19.1 by axis, from our DFT code's perturbation theory with r²SCAN. That functional gives this crystal a direct gap of only 0.53 eV, so the permittivity is a rough one, from a coarse k-mesh that avoids the points of high symmetry.", "Aligned by the mean electrostatic potential, HSE06's valence-band top lies 0.43 eV below r²SCAN's, and its conduction-band bottom 0.24 eV above r²SCAN's, whose gap is 0.52 eV with the supercell's settings. These values leave out spin–orbit coupling, which hardly changes the ground state's gap. Unless it is said below, a deep level stays put while those edges move, so its depth changes by that edge's shift.", "The level (+1/0) is shallow: no deeper state of its electron was found by a search that began in PBEsol, and a hydrogen-like model with a calculated band mass of 0.11 free-electron masses binds it by under 0.01 eV.", "At a charge of +1, it has 4 S at 2.81 Å, where Ag had 4 S at 2.56 Å.", "These energies put the crystal 18 meV per atom above its competing phases of other formulas, which is within the functional's error, so it is taken as level with them, which narrows the chemical potentials' range or fixes them.", "At a charge of −1 the extra electrons spread widely from each of the search's usual starting structures that settled in PBEsol, whose conduction band lies too low. So four distorted starting structures were relaxed again at a k-point where that band lies 0.64 eV higher. The lowest structure that kept those electrons localised wasn't the best at that charge back at the usual k-point. A DX centre isn't ruled out.", "With the Fermi level less than 0.04 eV above the valence-band top its energy is below zero, so it would form until it had pushed the Fermi level back."]}, "run_times": {"this_property": ["Our DFT code, HSE06 single point with band energies (8 atoms, 75 k-points, bands at 1 k-point): 32 s on 16 vCPUs (AMD EPYC).", "Our DFT code, r²SCAN single point with band energies (8 atoms, 5×5×5 k-mesh, bands at 4 k-points): 8 s on 4 vCPUs (AMD EPYC).", "Our DFT code, r²SCAN DFPT permittivity and Born charges with their ground state (8 atoms, 75 k-points): 8.0 min on 4 vCPUs (AMD EPYC).", "Our DFT code, r²SCAN DFPT Γ-point phonons with their ground state (8 atoms, 75 k-points): 7.8 min on 16 vCPUs (AMD EPYC).", "pydefect, finite-size charge corrections, 10 runs: 2 s each on 4 vCPUs (Intel Xeon), summing to 20 s.", "Its runs, timed or not, include those on the perfect crystal, and any on an element, but not those behind its hull of competing phases."]}}